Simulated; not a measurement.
{"formula": "Y6Cu5Ga", "space_group": "Cmmm", "property": "optical response and colour of a metal", "method": {"name": "r²SCAN", "program": "dft", "known_error": "In our tests on 21 metals, its reflectance near 633 nm missed the measured one by 4 percentage points in the median, but by 19 to 28 in copper, TiN and AuAl₂, and in an earlier test by 38 in VN."}, "notes": ["The spectrum is that of independent particles, without local fields or spin–orbit coupling. The free electrons' damping isn't calculated, but taken as 0.1 eV. The transitions between bands are smeared by 0.1 eV, and their lifetimes, which would smooth peaks and dips, are left out.", "A reflectance is a flat surface's at normal incidence, and the colour is that of its mirror reflection in daylight. They and ε are means over polarisations. The film is free-standing and has that mean ε, and the sunlight is AM1.5G. The sphere is far smaller than the wavelength, and a value for a range is a mean over photon energy. The dip is the lowest clear local minimum from 390 to 750 nm, and its place is only rough.", "r²SCAN puts the filled d bands of Cu too high, so any transitions from them begin too low, in a true metal by some tenths of an eV.", "The lowest plasmon is taken as the first energy at which ε₁ rises through zero with an ε₂ under 2, or under 5 if that zero is sharp. The strongest peak of energy loss can lie far higher. Over 8 eV ε₁ often grazes zero, so the plasmon can be many eV wide, and another zero could have counted. Its energy hasn't been tested against measurement."], "values": {"unscreened_plasma_energy_of_free_electrons_eV": 3.52, "least_unscreened_plasma_energy_over_polarisations_eV": 3.38, "polarisation_of_plasmon_and_onset": "none, as they are those of the mean ε", "lowest_plasmon_eV": 12.18, "interband_onset_eV": null, "reflectance_percent": {"450 nm": 36, "550 nm": 41, "633 nm": 45, "650 nm": 46}, "permittivity_at_633_nm": {"ε1": -1.4, "ε2": 9.3}, "dip_in_reflectance": {"wavelength_nm": 430, "reflectance_percent": 35}, "interband_ε2": {"0.5 eV": 79, "0.75 eV": 52, "1 eV": 31, "1.25 eV": 16, "1.5 eV": 11, "2 eV": 9.2, "3 eV": 8.6, "5 eV": 7.8}, "plasmonic_quality_−ε1/ε2_at_633_nm": 0.15, "colour_CIELAB": {"L*": 70, "a*": 0, "b*": 6, "C*": 6}, "sunlight_absorbed_by_an_opaque_piece_percent": 43, "daylight_through_a_10_nm_film_percent": 42, "width_of_hyperbolic_range_eV": 0.0, "absorption_of_a_small_sphere_in_water_um2_per_um3": {"400 to 700 nm": 23, "700 to 1350 nm": 8.3}, "mean_interband_ε2_from_800_to_2500_nm": 34}, "structure": {"cell": {"a": 4.909, "b": 14.771, "c": 7.001}, "sites": [["Y", "4k", 0, 0, 0.2442], ["Y", "8n", 0, 0.3313, 0.2479], ["Cu", "2b", 0.5, 0, 0], ["Cu", "4i", 0, 0.1668, 0], ["Cu", "4j", 0, 0.1628, 0.5], ["Ga", "2c", 0.5, 0, 0.5]], "relaxed_in": "r²SCAN", "starting_structure": "a calculated one from the Alexandria database"}, "ground_state": {"method": "r²SCAN", "program": "dft", "energy_above_hull_meV_per_atom": 32, "magnetic_order": "none"}, "notes_on_the_results": {"notes": ["The free electrons' plasma energy is 3.52 eV (3.7 along a, 3.5 along b and 3.4 along c). The mean ε₁ first rises through zero at 2.15 eV, but with an ε₂ of 9.6 that is too damped to count as a plasmon. The lowest zero that is sharp, or has little loss, is the plasmon at 12.18 eV.", "Up to 8 eV, the mean ε₂ of the transitions between bands has a local peak of 12 at 3.8 eV. It is already over 1 at 0.3 eV, the lowest energy that is looked at, so no onset is given. A clear window, in which it stays under 1 just above the plasmon, is looked for only where the plasmon lies under 5 eV.", "At 633 nm, depending on the polarisation, it reflects 45% along a, 46% along b and 43% along c, a contrast of 3 points.", "The absorption of a small sphere of it in water has no strong, clear peak between 0.5 and 5 eV, but rises to 69 μm² per μm³ by 5 eV. The sphere's plasmon needs ε₁ near −3.5 and a small ε₂.", "From 2.05 eV to 2.50 eV, ε₁ is negative for one polarisation and positive for another, and that is the widest of several such stretches. But to count as hyperbolic it has to be larger in size than ε₂ in both, and no such range is 0.05 eV wide. Within that stretch it comes nearest at 2.12 eV, where ε is −0.32 + 9.4i along a, −0.69 + 9.8i along b and 0.66 + 9.4i along c."]}, "run_times": {"this_property": ["r²SCAN single point with independent-particle optics (12 atoms, 240 k-points, 60-point k-mesh for the optics, 192 bands, k·p interpolation between the k-points): 1.8 min on 4 vCPUs (AMD EPYC)."]}}